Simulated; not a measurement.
{"formula": "BiCr3(BO3)4", "space_group": "R32", "property": "refractive index and optical absorption", "method": {"name": "r²SCAN+U by independent particles, moved to HSE06's gap, without excitons, local fields, phonons or spin–orbit coupling", "program": "dft", "known_error": "We have no test on magnets, and in our tests on 54 other crystals with direct gaps over 1.2 eV, it missed the refractive index measured below the gap by 3% on average."}, "notes": ["In a magnet one shift for all transitions is crude, and those within an ion's own shell, which colour many such crystals, are missing. If p, d or f levels of Bi form a band edge, spin–orbit coupling mixes them, which can brighten a weak or forbidden transition, though not one that parity forbids, and can shrink the spread between polarisations.", "Spin–orbit coupling, which is left out, narrows the band gap by an estimated 0.37 eV, and may move the onsets by as much.", "The onsets share the error of HSE06's gap. In our tests on 44 magnetic insulators of 3d metals, HSE06 missed the measured gap, mostly an edge of absorption, by 0.7 eV on average, and was usually too wide.", "Coordinates of k are in the reciprocal axes of the conventional cell.", "The remaining notes are on the crystal's structure and ground state.", "In our tests on oxides, the gap in r²SCAN with a U missed measured ones by 0.5 eV on average, and was about as often too wide as too narrow.", "With spin–orbit coupling a gap in r²SCAN+U is usually too narrow, so it needn't be nearer the real one than the gap without.", "r²SCAN+U can choose the wrong magnetic order, or give one to a crystal that really has none."], "structure": {"cell": {"a": 9.535, "c": 7.522}, "sites": [["Bi", "3a", 0, 0, 0], ["Cr", "9d", 0.5562, 0, 0], ["B", "3b", 0, 0, 0.5], ["B", "9e", 0.4431, 0, 0.5], ["O", "9e", 0.5879, 0, 0.5], ["O", "9e", 0.8552, 0, 0.5], ["O", "18f", 0.03, 0.218, 0.185]], "relaxed_in": "r²SCAN+U (U = 1 eV on Cr)", "starting_structure": "a calculated one from the Alexandria database"}, "values": {"refractive_index_at_long_wavelengths": 2.0, "electronic_permittivity": 4.0, "refractive_index_at_589_nm": 2.04, "refractive_index_at_589_nm_by_polarisation": {"across c": 2.07, "along c": 1.98}, "birefringence_at_long_wavelengths": 0.082, "birefringence_at_589_nm": 0.088, "abbe_number": 32, "onset_of_direct_absorption_at_1_per_μm_eV": 4.63, "onset_above_band_gap_eV": 0.31, "onset_of_direct_absorption_at_10_per_μm_eV": 4.83, "direct_absorption_at_589_nm_per_μm": 0, "efficiency_of_an_ideal_solar_cell_0.5_μm_thick_by_direct_absorption_percent": 0.0}, "ground_state": {"method": "r²SCAN+U", "program": "dft", "energy_above_hull_meV_per_atom": 7, "magnetic_order": "ferromagnetic"}, "notes_on_the_results": {"notes": ["Every transition is moved up by 1.29 eV, which makes the least direct gap 4.48 eV, as in HSE06. The band gap in HSE06 is 4.32 eV, and without phonons nothing is absorbed between the two.", "The transition across r²SCAN+U's least direct gap, at the zone-boundary point k = (0, 1, 0.5), is forbidden or nearly so: its Kane energy 2|p|²/m is under 0.01 eV. The first transition at that point whose mean Kane energy is 1 eV or more lies 1.40 eV higher.", "Some polarisation reaches 1 per μm at 4.56 eV, and at 4.66 eV all of them do, a spread of 0.10 eV. By axis, it is first reached at 4.66 eV across c and 4.56 eV along c.", "Up to 11 eV, the mean ε₂, smoothed, has peaks of 1.6 at 5.4 eV and 6.3 at 7.5 eV."]}, "run_times": {"this_property": ["HSE06 single point with band energies (20 atoms, 54 k-points, bands at 5 k-points, spin-polarised): 74 s on 16 vCPUs (AMD EPYC).", "r²SCAN+U single point with independent-particle optics, 2 runs (20 atoms, 256 k-points, spin-polarised): 38 s (1 k-point for the optics, 44 empty bands) and 7.2 min (64 empty bands) on 16 vCPUs (AMD EPYC).", "Together these used 2.4 vCPU-hours."]}}